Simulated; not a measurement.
{"film": "amorphous InGaZnO₄ (cooled at 3 K/ps)", "defect": "one Cl in place of an O", "method": "Plane-wave PAW DFT in our DFT code, at the one k-point (¼, ¼, ¼) and at the film's own fixed lattice. r²SCAN found the structures, with the middle of a smooth cutoff at 330 eV in the searches and then at 540 eV. HSE06, DD-PBE0 and HISS are single points at those structures, at 510 eV. DD-PBE0 has 1/ε∞ = 0.275 of exact exchange, by the film's calculated ε∞, and HISS is a double range-separated hybrid. An even number of electrons was relaxed without spin, and then tested for a lower magnetic state in r²SCAN, but not in the hybrids. \"HSE06, relaxed\" is no single point, but has each structure converged again in HSE06. At each charge DFT relaxed starting structures about the site. Where a first round of those gave a form of the wanted sort, with an even number of electrons, a learned potential proposed more. The lowest form of that sort was taken, which needn't be the lowest in the cell. Where hops were searched, it then settled, step by step, into any lower minimum that it reaches with its charge kept, either over less than 0.2 eV or, if that minimum is no hop away, by a way no higher than its lowest hop. The film wasn't annealed about it. At +1 it's the ion Cl⁻ at the chosen O's site, or within 2.5 Å of it. At −1, r²SCAN searched for a form that traps two further electrons on metals, of which one lies within 4.2 Å of that site or of the ion. Where there is none, or the level (+1/−1) lies over the conduction edge, it's a shallow donor as far as this search shows, and any such trap is at most metastable. Its starts had the ion at or beside its site, so that form and level are for an ion that has had no time to diffuse away. Parting into a neutral vacancy and a distant ion is often lower, and is estimated apart, where both were calculated. That adds the vacancy's formation energy to that of the added ion that is its cell's lowest in r²SCAN, with no interaction or barrier. Charge 0 wasn't searched, since all three traps of one electron that we tested gave it to the band in a larger cell. A formation energy has the Fermi level at the same method's conduction edge, counts Cl from ½Cl₂ and O from ½O₂ at rest, and has Kumagai and Oba's correction for a charge's images. A level (q/q′) is the Fermi level at which those charges' lowest forms tie. Unless they say otherwise, levels are counted from the same method's conduction edge in the perfect cell, with its atoms at rest, so a positive one is in the band. The valence edge is that cell's highest filled level, and a level under it means that the holes would rather be in the band. Two charges' forms may lie at different places, and what is calculated from both then includes the energy of that move. A site that has no such form, as one that traps nothing, has no value. Two sites that lead to one form count once. Each quantity is over the sites that have it in all the methods shown, if there are at least four, and a method that lacks over a fifth of its sites isn't shown. Any groups are by the metals about the defect's anion, or for a level or a filling about the O that was taken out.", "film's_making": "The film is modelled by 8 cubic, periodic and stoichiometric cells of 168 atoms, with no surface and no hydrogen of their own. A learned potential cooled each from a melt, at 3 K/ps from 1,900 to 700 K, at no pressure. r²SCAN relaxed the cells to zero pressure, though a cube keeps a shear stress of about 1 GPa, and aged them: it put a vacancy (neutral, and +2) or a proton at each O, or a hydride beside each metal atom, relaxed, undid that and relaxed again, and kept any form that was over 0.04 eV lower with no O–O or metal–metal bond. A wider search can still find lower ones. A sputtered or ALD film isn't made so, and its structure may differ.", "known_errors": {"levels": "At 30 sites of ten such defects in three compositions, r²SCAN's search was repeated with up to twice the starts and other random shakes. Of their 55 forms, 51 kept their energy within 0.05 eV. The other four differed by 0.3 to 0.5 eV (20 to 35% of r²SCAN's mean gap), two each way, so a search can miss a lower form. The two that fell were among the five traps beside F or Cl, so the level (+1/−1) may well be too high, there by 0.15 eV. In cells four times as large, relaxed again in r²SCAN at the lower cutoff and with no new search, 55 formation energies moved by 0.13 eV, and 39 levels by 0.12 (root mean squares; both about 9% of that gap). Those of charged added O, of two holes and of two trapped electrons moved by up to 0.5. At the same structures, 16 r²SCAN levels differed in VASP by 0.04 eV, and 47 formation energies by 0.08 (root mean squares; 3 and 6% of that gap). At 15 sites this defect's formation energy at +1 was higher there, by 0.13 eV (9%) on average, for a reason that we haven't traced. From each method's conduction edge, 27 two-electron levels of added O, and of N, F or Cl in an O's place, lay on average 0.60 eV higher in r²SCAN than in the RPA with G₀W₀'s edge, and 0.42 higher in HSE06 (20 and 14% of G₀W₀'s gap). DD-PBE0's and HISS's differed from the RPA's by 2 and 4% of it (root mean squares)."}, "lab_check": {"levels": "No energy or level of this defect in an amorphous film was compared with a measurement, so those and their trends with composition are unchecked. In crystals, the enthalpies of making ZnCl₂, GaCl₃ and InCl₃ from their metals' oxides and Cl₂, with O₂ given off, were compared with measured ones, at 298 K and with r²SCAN's harmonic modes. HSE06's were 0.06 eV off for each Cl (a root mean square; 25% of these small enthalpies), within our bar of 0.2 eV, r²SCAN's 28%, DD-PBE0's 24% and HISS's 9%. HSE06's changes between metals were off by 12% of the measured changes, within our bar of 50%. None has dispersion, which would lower these open crystals, so errors may cancel there. HSE06's gap of amorphous InGaZnO₄ is 21% under measured ones, and DD-PBE0's and HISS's are 8 to 9% over."}, "density_g/cm³": 5.88, "sites": "8 in 8 cells, each an O that was chosen at random, apart from its cell's others", "of_which_are_in_a_lower_form_of_their_cell,_to_which_the_defect_led,_and_needn't_be_typical": 1, "of_which_had_their_hops_searched,_and_so_could_settle_lower": 8, "mean_gap_eV": {"r²SCAN": 1.48, "HSE06": 2.6, "DD-PBE0": 3.54, "HISS": 3.52, "HSE06, relaxed": 2.66}, "sites_with_a_form_from_r²SCAN's_search,_by_charge": {"+1": 8, "−1": 8}, "sites_with_both_even_charges,_by_the_stablest_at_the_conduction_edge": {"r²SCAN": {"+1": 8}, "HSE06": {"+1": 8}, "DD-PBE0": {"+1": 8}, "HISS": {"+1": 8}, "HSE06, relaxed": {"+1": 8}}, "the level (+1/−1) from the conduction edge, in eV": {"sites": 8, "mean": {"r²SCAN": 0.99, "HSE06": 0.81, "DD-PBE0": 0.43, "HISS": 0.54, "HSE06, relaxed": 0.78}, "standard_deviation": {"r²SCAN": 0.11, "HSE06": 0.11, "DD-PBE0": 0.11, "HISS": 0.13, "HSE06, relaxed": 0.11}, "least": {"r²SCAN": 0.87, "HSE06": 0.68, "DD-PBE0": 0.29, "HISS": 0.41, "HSE06, relaxed": 0.65}, "most": {"r²SCAN": 1.13, "HSE06": 0.97, "DD-PBE0": 0.58, "HISS": 0.73, "HSE06, relaxed": 0.93}, "note": "At 3 of the 8 the trap is shallow in r²SCAN, and a larger cell may not hold it."}, "the formation energy at charge +1, in eV": {"sites": 8, "mean": {"r²SCAN": 1.52, "HSE06": 1.82, "DD-PBE0": 2.19, "HISS": 2.23, "HSE06, relaxed": 1.85}, "standard_deviation": {"r²SCAN": 0.69, "HSE06": 0.67, "DD-PBE0": 0.67, "HISS": 0.68, "HSE06, relaxed": 0.67}, "least": {"r²SCAN": 0.66, "HSE06": 1.01, "DD-PBE0": 1.4, "HISS": 1.35, "HSE06, relaxed": 1.03}, "most": {"r²SCAN": 2.78, "HSE06": 3.04, "DD-PBE0": 3.41, "HISS": 3.46, "HSE06, relaxed": 3.08}}, "the formation energy at charge −1, in eV": {"sites": 8, "mean": {"r²SCAN": 3.5, "HSE06": 3.45, "DD-PBE0": 3.05, "HISS": 3.31, "HSE06, relaxed": 3.41}, "standard_deviation": {"r²SCAN": 0.64, "HSE06": 0.65, "DD-PBE0": 0.65, "HISS": 0.68, "HSE06, relaxed": 0.65}, "least": {"r²SCAN": 2.76, "HSE06": 2.58, "DD-PBE0": 2.16, "HISS": 2.17, "HSE06, relaxed": 2.55}, "most": {"r²SCAN": 4.6, "HSE06": 4.53, "DD-PBE0": 4.12, "HISS": 4.31, "HSE06, relaxed": 4.49}, "note": "At 3 of the 8 the trap is shallow in r²SCAN, and a larger cell may not hold it."}, "the Fermi level at which the ion at charge +1 would take two electrons and part into a neutral vacancy and a distant ion, from the conduction edge, in eV": {"sites": 7, "mean": {"r²SCAN": 0.67, "HSE06": 0.52, "DD-PBE0": 0.14, "HISS": 0.26, "HSE06, relaxed": 0.49}, "standard_deviation": {"r²SCAN": 0.24, "HSE06": 0.22, "DD-PBE0": 0.22, "HISS": 0.18, "HSE06, relaxed": 0.22}, "least": {"r²SCAN": 0.39, "HSE06": 0.27, "DD-PBE0": -0.11, "HISS": 0.01, "HSE06, relaxed": 0.24}, "most": {"r²SCAN": 1.03, "HSE06": 0.88, "DD-PBE0": 0.48, "HISS": 0.49, "HSE06, relaxed": 0.84}, "note": "At 2 of the 7 the vacancy is shallow in r²SCAN."}, "the energy of filling the same site's vacancy from ½Cl₂, from charge 0 to +1, with electrons at the conduction edge, in eV": {"sites": 7, "mean": {"r²SCAN": -2.12, "HSE06": -1.65, "DD-PBE0": -1.34, "HISS": -1.66, "HSE06, relaxed": -1.62}, "standard_deviation": {"r²SCAN": 0.63, "HSE06": 0.62, "DD-PBE0": 0.62, "HISS": 0.62, "HSE06, relaxed": 0.62}, "least": {"r²SCAN": -2.82, "HSE06": -2.34, "DD-PBE0": -2.03, "HISS": -2.36, "HSE06, relaxed": -2.31}, "most": {"r²SCAN": -1.04, "HSE06": -0.58, "DD-PBE0": -0.27, "HISS": -0.59, "HSE06, relaxed": -0.54}}, "the energy of filling the same site's vacancy from ½Cl₂, from charge +2 to +1, with electrons at the conduction edge, in eV": {"sites": 6, "mean": {"r²SCAN": -1.67, "HSE06": -1.6, "DD-PBE0": -2.07, "HISS": -2.28, "HSE06, relaxed": -1.63}, "standard_deviation": {"r²SCAN": 0.73, "HSE06": 0.74, "DD-PBE0": 0.74, "HISS": 0.77, "HSE06, relaxed": 0.73}, "least": {"r²SCAN": -2.56, "HSE06": -2.52, "DD-PBE0": -2.99, "HISS": -3.19, "HSE06, relaxed": -2.55}, "most": {"r²SCAN": -0.57, "HSE06": -0.46, "DD-PBE0": -0.92, "HISS": -0.99, "HSE06, relaxed": -0.52}, "note": "Those that have it needn't be typical."}}